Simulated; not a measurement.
{"material": "amorphous SiO₂/largely crystalline HfO₂ with an oxide layer of 50% B and 50% Zr", "family": "dipole layers between amorphous silica and largely crystalline hafnia", "design": {"dopant": "B", "codopant": "Zr", "share": 50}, "added_cations_1e14_per_cm2": {"B": 3.63, "Zr": 3.63}, "method": "Learned potentials made this structure. NEP89 quenched the two films, and PET-MAD relaxed them, and then, with every mass set to 25 u, melted the middle of the stack at 5000 K, held it at 3200 K for 4.5 ps, cooled it to 1400 K in 9 ps and then to 100 K, and relaxed it. r²SCAN at 500 eV (PAW, Γ point, dipole correction) then relaxed it for up to 12 steps, towards 0.12 eV/Å. Atoms tagged 0 stayed where the potentials put them, and those tagged 2 moved as one body. The undoped stacks' and crystalline oxides' values were calculated beforehand in the DFT code, with the same PAW files. A threshold shift is the vacuum step of a blank, which is the same stack with a layer of HfO₂, less this stack's.", "check_against_measurements": "This method missed its check: for six elements, differences between mean shifts were 0.32 V off, where 0.25 was allowed and predicting no change gives 0.44. That supports a large change's direction, and not its size. The other quantities are unchecked. No measured shift was compared for B. No measured shift was compared for Zr.", "limits": "There is no silicon channel, gate metal or fixed charge, and the layer was put at the interface by hand. The potentials have no explicit long-range electrostatics. PET-MAD's energies favour large dipoles more than r²SCAN's do, so it probably exaggerates differences between layers. The slab's free faces can set its gap. The melt's height is fixed by an assumed volume for each oxide, which the added thickness mostly repeats.", "note": "This is one small glass. Its step scatters from glass to glass by 0.6 to 1.2 V, depending on the layer, so only the mean of many is a prediction. A state's shares are as the DFT code divides it among the atoms, and another division would give other shares.", "zero_of_the_shifts": "The blank only adds HfO₂ to HfO₂, which should shift nothing, yet its vacuum step lies 0.26 ± 0.05 V from that of the stack with no layer, for an unknown cause. So the zero of these shifts is unsure by about that much, and those from the blank were mostly more negative than the measured ones. This layer's mean shift is negative from the blank and positive from the stack with no layer, so the calculation doesn't show which way it moves a threshold.", "threshold_shift_of_all_cells_V": {"mean": -0.126, "standard_error": 0.064, "cells": 127, "mean_from_the_stack_with_no_layer": 0.138}, "r2SCAN": {"vacuum_step_hafnia_less_silica_eV": -0.605, "slab_gap_eV": 3.697, "highest_filled_state_shares": {"Si": 0.0, "O": 0.96, "Hf": 0.04, "Zr": 0.0, "B": 0.0}, "lowest_empty_state_shares": {"Si": 0.0, "O": 0.31, "Hf": 0.17, "Zr": 0.52, "B": 0.0}, "threshold_shift_V": -1.37, "largest_force_left_eV_per_angstrom": 0.117, "dopants": {"B": {"effective_coordination_number": 2.96, "oxygen_bond_angstrom": 1.371, "share_of_its_oxygens_on_Si": 0.25, "share_of_its_oxygens_on_Hf": 0.67}, "Zr": {"effective_coordination_number": 4.57, "oxygen_bond_angstrom": 2.052, "share_of_its_oxygens_on_Si": 0.21, "share_of_its_oxygens_on_Hf": 0.68}}, "Si_O_Si_bridges": 41, "oxygens_on_one_Si": 14, "O_O_bonds": 0}, "structure_from_the_learned_potentials": {"cell_angstrom": [10.5, 10.5, 29.0], "elements": "Si Si O O O Si O Si Si O O Si O O Si O O O O O O Si O O Si Si Si Si O O O Si O O O O Si O Si O O O O O Si O O O Si O O Si O Si O O Si O O O Si O Si O O O O O Si O Si O O O O Hf O Hf O Hf O O Hf O Hf Hf O O Hf O O O Hf O Hf O Hf O O O Hf O Hf O Hf Hf O Hf O O O O O O O O O O O O Hf O O O O Hf Hf O O Hf O O O Hf Hf Hf O Hf O O Hf O O O O O O O Zr O O Zr B O O O Zr Zr O B O O B O B O", "tags": "0110110001000111101101101011110110011101111111001001001110100000110001002121111122221222211212122111112211122121112121212212121212222122211122111111111111111111111111", "positions_angstrom": [[5.265, 9.789, 6.251], [7.449, 5.855, 9.242], [5.165, 5.192, 15.761], [4.364, 3.748, 6.655], [8.529, 5.458, 10.38], [10.264, 3.406, 19.014], [2.082, 4.79, 7.306], [4.171, 7.804, 8.264], [0.012, 1.104, 6.978], [9.121, 10.036, 11.687], [4.382, 6.175, 7.983], [0.307, 8.926, 5.986], [2.952, 1.602, 7.46], [8.849, 1.755, 12.853], [9.172, 8.464, 11.396], [9.825, 3.433, 11.203], [7.456, 2.584, 10.535], [5.263, 8.869, 7.628], [0.249, 9.524, 18.142], [7.767, 4.054, 12.827], [6.665, 4.502, 8.776], [3.637, 6.766, 11.018], [1.794, 2.937, 9.18], [0.81, 10.486, 6.089], [9.944, 0.549, 12.651], [8.231, 9.89, 6.223], [0.975, 6.692, 12.231], [6.335, 7.769, 11.304], [3.338, 5.226, 10.641], [0.769, 1.064, 11.881], [0.596, 0.721, 8.476], [8.405, 2.958, 11.838], [7.3, 1.21, 18.427], [3.448, 6.298, 5.615], [4.139, 8.991, 5.324], [10.422, 7.899, 12.234], [2.345, 1.124, 11.59], [5.022, 1.485, 13.513], [2.056, 1.378, 8.794], [2.471, 7.294, 11.999], [9.343, 8.23, 9.806], [10.321, 10.418, 14.072], [6.476, 7.036, 9.846], [9.382, 0.768, 16.596], [9.999, 4.764, 10.324], [2.872, 2.652, 11.74], [1.498, 8.148, 5.195], [10.365, 4.466, 8.782], [1.908, 2.445, 15.889], [6.758, 9.815, 5.564], [2.825, 8.132, 7.406], [6.18, 3.22, 9.708], [8.307, 6.558, 8.075], [2.994, 7.885, 5.798], [3.841, 7.861, 9.84], [2.698, 0.642, 10.058], [3.818, 3.958, 11.618], [8.932, 0.849, 6.614], [0.924, 5.935, 13.637], [9.318, 9.075, 5.297], [3.603, 5.219, 6.876], [0.397, 2.699, 6.867], [4.455, 2.186, 7.262], [5.073, 0.924, 6.425], [5.216, 3.577, 10.932], [0.604, 5.715, 11.003], [5.297, 2.321, 8.661], [10.45, 8.149, 7.404], [1.056, 3.74, 7.976], [7.817, 7.74, 11.944], [9.045, 8.014, 8.234], [8.076, 9.159, 7.656], [2.08, 5.619, 23.745], [4.382, 7.69, 17.531], [9.076, 5.619, 23.742], [4.705, 6.109, 14.112], [4.606, 8.353, 14.328], [4.174, 3.355, 18.999], [7.059, 7.364, 16.512], [7.493, 5.195, 19.692], [9.069, 2.809, 23.801], [2.074, 0.368, 23.751], [0.327, 1.66, 23.379], [0.33, 0.407, 21.796], [9.038, 0.367, 18.553], [9.082, 9.498, 22.282], [9.08, 0.37, 23.753], [0.326, 3.133, 21.993], [3.828, 6.909, 23.378], [4.947, 2.511, 17.489], [5.776, 4.07, 20.034], [5.577, 8.058, 23.805], [3.715, 8.412, 19.414], [5.573, 0.368, 23.738], [0.152, 9.696, 15.869], [7.335, 0.401, 21.795], [2.078, 4.246, 22.274], [5.49, 9.199, 20.129], [1.105, 4.283, 19.254], [10.355, 6.523, 18.055], [5.583, 6.028, 17.403], [7.29, 2.217, 15.532], [9.073, 4.244, 22.276], [7.314, 5.655, 21.795], [7.309, 8.347, 19.808], [3.846, 9.079, 16.138], [9.709, 3.629, 17.473], [5.57, 4.248, 22.278], [2.08, 2.811, 23.802], [2.095, 7.083, 19.127], [2.078, 8.061, 23.804], [1.675, 1.048, 16.75], [2.238, 3.624, 16.931], [3.482, 9.934, 18.098], [7.332, 8.379, 21.993], [10.468, 1.759, 19.13], [5.573, 5.616, 23.756], [2.021, 9.419, 20.118], [3.816, 0.399, 21.79], [8.574, 4.811, 14.976], [5.578, 9.49, 22.274], [5.57, 2.809, 23.802], [2.834, 2.015, 19.522], [3.829, 8.375, 21.985], [7.879, 9.034, 17.958], [3.822, 1.659, 23.371], [1.772, 5.44, 17.739], [3.825, 3.123, 21.977], [3.824, 5.189, 18.29], [7.327, 6.908, 23.38], [0.33, 8.379, 21.983], [0.332, 5.656, 21.79], [7.32, 3.129, 21.983], [1.874, 0.553, 18.741], [0.33, 6.912, 23.373], [2.079, 9.497, 22.276], [3.832, 5.652, 21.794], [9.087, 6.286, 16.442], [4.375, 0.457, 15.446], [1.976, 8.955, 15.744], [7.323, 1.662, 23.374], [9.083, 8.059, 23.805], [9.093, 9.464, 20.142], [9.553, 8.057, 15.771], [5.835, 9.298, 11.53], [3.995, 4.63, 13.057], [6.725, 5.903, 13.829], [3.067, 10.474, 12.484], [9.194, 2.782, 15.73], [7.515, 5.218, 17.708], [6.141, 6.764, 19.373], [0.188, 7.884, 19.513], [1.516, 5.986, 14.878], [2.809, 6.252, 15.14], [9.09, 3.95, 20.027], [0.545, 2.679, 15.035], [6.22, 1.22, 16.766], [4.831, 10.004, 13.092], [5.041, 6.903, 11.933], [7.655, 4.951, 13.869], [0.666, 5.698, 15.943], [8.746, 6.917, 19.95], [4.152, 1.536, 14.562], [6.19, 9.602, 16.415], [7.057, 8.677, 16.882], [3.116, 2.363, 14.778]]}, "structure_after_r2SCAN": {"cell_angstrom": [10.5, 10.5, 29.0], "elements": "Si Si O O O Si O Si Si O O Si O O Si O O O O O O Si O O Si Si Si Si O O O Si O O O O Si O Si O O O O O Si O O O Si O O Si O Si O O Si O O O Si O Si O O O O O Si O Si O O O O Hf O Hf O Hf O O Hf O Hf Hf O O Hf O O O Hf O Hf O Hf O O O Hf O Hf O Hf Hf O Hf O O O O O O O O O O O O Hf O O O O Hf Hf O O Hf O O O Hf Hf Hf O Hf O O Hf O O O O O O O Zr O O Zr B O O O Zr Zr O B O O B O B O", "tags": "0110110001000111101101101011110110011101111111001001001110100000110001002121111122221222211212122111112211122121112121212212121212222122211122111111111111111111111111", "positions_angstrom": [[5.265, 9.789, 6.251], [7.443, 5.859, 9.239], [5.136, 5.179, 15.747], [4.364, 3.748, 6.655], [8.518, 5.467, 10.381], [10.249, 3.356, 19.009], [2.082, 4.79, 7.306], [4.171, 7.804, 8.264], [0.012, 1.104, 6.978], [9.123, 10.04, 11.665], [4.382, 6.175, 7.983], [0.307, 8.926, 5.986], [2.952, 1.602, 7.46], [8.843, 1.747, 12.845], [9.154, 8.466, 11.387], [9.802, 3.44, 11.205], [7.438, 2.575, 10.539], [5.263, 8.869, 7.628], [0.232, 9.486, 18.122], [7.735, 4.034, 12.832], [6.665, 4.502, 8.776], [3.617, 6.764, 11.016], [1.796, 2.936, 9.175], [0.81, 10.486, 6.089], [9.941, 0.544, 12.64], [8.231, 9.89, 6.223], [0.953, 6.681, 12.216], [6.303, 7.778, 11.287], [3.316, 5.225, 10.637], [0.758, 1.072, 11.869], [0.596, 0.721, 8.476], [8.387, 2.954, 11.841], [7.297, 1.167, 18.44], [3.448, 6.298, 5.615], [4.139, 8.991, 5.324], [10.39, 7.879, 12.227], [2.338, 1.123, 11.592], [4.991, 1.491, 13.488], [2.056, 1.378, 8.794], [2.447, 7.293, 11.99], [9.338, 8.228, 9.802], [10.304, 10.388, 14.049], [6.461, 7.042, 9.83], [9.377, 0.736, 16.603], [9.984, 4.765, 10.32], [2.86, 2.653, 11.733], [1.498, 8.148, 5.195], [10.365, 4.466, 8.782], [1.867, 2.412, 15.88], [6.758, 9.815, 5.564], [2.825, 8.132, 7.406], [6.171, 3.223, 9.708], [8.307, 6.558, 8.075], [2.994, 7.885, 5.798], [3.821, 7.858, 9.834], [2.699, 0.646, 10.059], [3.803, 3.962, 11.614], [8.932, 0.849, 6.614], [0.897, 5.901, 13.607], [9.318, 9.075, 5.297], [3.603, 5.219, 6.876], [0.397, 2.699, 6.867], [4.455, 2.186, 7.262], [5.073, 0.924, 6.425], [5.201, 3.586, 10.922], [0.595, 5.717, 10.979], [5.297, 2.321, 8.661], [10.45, 8.149, 7.404], [1.056, 3.74, 7.976], [7.784, 7.768, 11.927], [9.045, 8.014, 8.234], [8.076, 9.159, 7.656], [2.063, 5.539, 23.746], [4.343, 7.645, 17.511], [9.059, 5.539, 23.742], [4.688, 6.112, 14.114], [4.604, 8.348, 14.326], [4.112, 3.339, 19.072], [7.018, 7.343, 16.506], [7.481, 5.142, 19.69], [9.052, 2.73, 23.802], [2.058, 0.288, 23.752], [0.31, 1.58, 23.38], [0.314, 0.327, 21.796], [9.025, 0.315, 18.548], [9.065, 9.418, 22.282], [9.064, 0.29, 23.753], [0.309, 3.053, 21.993], [3.811, 6.829, 23.378], [4.901, 2.491, 17.574], [5.752, 4.037, 20.044], [5.56, 7.979, 23.805], [3.694, 8.377, 19.392], [5.556, 0.288, 23.738], [0.133, 9.676, 15.861], [7.319, 0.322, 21.795], [2.062, 4.166, 22.274], [5.469, 9.129, 20.125], [1.088, 4.242, 19.234], [10.319, 6.495, 18.04], [5.545, 5.98, 17.408], [7.256, 2.13, 15.557], [9.056, 4.164, 22.276], [7.297, 5.575, 21.796], [7.296, 8.291, 19.82], [3.831, 9.069, 16.142], [9.698, 3.584, 17.471], [5.554, 4.169, 22.278], [2.063, 2.731, 23.802], [2.067, 7.052, 19.095], [2.061, 7.981, 23.804], [1.668, 1.021, 16.751], [2.192, 3.614, 16.893], [3.484, 9.916, 18.092], [7.315, 8.299, 21.993], [10.448, 1.713, 19.129], [5.556, 5.537, 23.756], [2.001, 9.37, 20.107], [3.799, 0.32, 21.79], [8.53, 4.78, 14.981], [5.562, 9.41, 22.275], [5.553, 2.729, 23.802], [2.769, 1.974, 19.531], [3.812, 8.295, 21.985], [7.868, 8.983, 17.967], [3.806, 1.58, 23.372], [1.734, 5.412, 17.716], [3.808, 3.043, 21.977], [3.795, 5.146, 18.289], [7.31, 6.828, 23.38], [0.314, 8.299, 21.983], [0.315, 5.576, 21.791], [7.303, 3.049, 21.983], [1.85, 0.507, 18.737], [0.314, 6.833, 23.374], [2.062, 9.417, 22.276], [3.815, 5.572, 21.794], [9.049, 6.279, 16.438], [4.369, 0.441, 15.415], [1.964, 8.948, 15.746], [7.306, 1.582, 23.374], [9.066, 7.979, 23.805], [9.087, 9.403, 20.135], [9.52, 8.052, 15.775], [5.78, 9.298, 11.502], [3.989, 4.631, 13.051], [6.71, 5.903, 13.821], [3.042, 10.471, 12.497], [9.15, 2.751, 15.734], [7.497, 5.186, 17.705], [6.134, 6.714, 19.363], [0.165, 7.844, 19.509], [1.482, 5.963, 14.851], [2.776, 6.242, 15.104], [9.073, 3.892, 20.022], [0.493, 2.614, 15.031], [6.161, 1.2, 16.821], [4.819, 10.006, 13.097], [5.024, 6.894, 11.916], [7.627, 4.935, 13.877], [0.631, 5.688, 15.915], [8.732, 6.858, 19.959], [4.126, 1.531, 14.545], [6.132, 9.581, 16.493], [7.014, 8.645, 16.912], [3.075, 2.329, 14.768]]}, "run_times": ["melt and quench of 2 cells with the learned potential PET-MAD, 64 runs (166 atoms): 2,030 to 6,661 s each on 4 vCPUs (AMD EPYC, Intel Xeon).", "r²SCAN relaxation, 127 runs (166 atoms): 93 to 760 s each on 16 vCPUs (AMD EPYC, Intel Xeon).", "HSE06 single point, 4 runs (166 atoms): 392 to 608 s each on 16 vCPUs (AMD EPYC)."]}